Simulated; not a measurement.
{"capacitor": "A film of wurtzite AlN (0001), 8 cation planes thick, at the polar bulk's lattice, between O-ended RuO₂(101) electrodes, polarised upwards, with one N moved from the film's outermost layer into the electrode at the bottom face", "model": "It's a periodic stack at 0 K, which starts as one domain with abrupt, coherent interfaces, though the search may move their outermost anions. One slab of the electrode joins the film's top to the next image's bottom, which shorts the capacitor. The cell's area is 50.0 Å², each plane has 6 of the film's cations, and the electrodes are strained onto it. Unless a change is named, the film starts stoichiometric, in whole bilayers. Polarisation is counted from the flat, layered form's, so it points to the metal-polar face.", "method": "Plane-wave PAW DFT in VASP 6.6.1 at 520 eV, with 3 irreducible k-points, Gaussian smearing of 0.15 eV and no spin. For each face the learned potential PET-MAD proposed structures, from a basin-hopping search of the registry and the outermost atoms' places, at one orientation of the electrode. Where it found several low ones, they were ranked by three DFT steps each, in a film of 6 cation planes whose middle was held as in the bulk. The whole stack's atoms and its third cell vector were then relaxed in r²SCAN+rVV10, with PET-MAD proposing the steps. Every other method is a single point on that structure. In that relaxed stack PET-MAD tried 6 anions to take, 24 places for the atom and 85 starts in which it takes the site of one of the electrode's own non-metal atoms, which goes to the face. After three DFT steps its best starts had 0.64 eV and 0.00 eV over the one that was relaxed in r²SCAN+rVV10, as a neutral cell. The defect repeats every 50 Å² (2.0×10¹⁴ cm⁻²), with its nearest image 5.4 Å away. A defect can trade electrons with the electrodes, and a charged one is then a sheet of charge, which can cost more than a dilute one would. No atom enters or leaves the cell. Where atoms took each other's sites, the defect is given where it ended. The emptied site is carried with the cation planes beside it. The bands' shifts are those of the electrostatic potential at the cations. A barrier is the distance from the Fermi level to the film's band edge, extrapolated to its outermost cations along the straight line of the electrostatic potential at its middle's atoms, whose slope is the field. In a polar (001) fluorite that line is fitted with a tail from each face, which falls to 31% a plane, so its field is the one that the middle would have without the faces' distortions. r²SCAN+rVV10's edges are those of a crystal that repeats the film's middle, on a Γ-centred mesh and without spin–orbit coupling. A layer's offset is null where it lacks a fifth or more of the bulk's anions.", "known_errors": "These energies have no measured values to be checked against. Faces of nearly the same energy can have very different barriers, and the search can miss a lower one. Between HfO₂, Hf₀.₅Zr₀.₅O₂ and ZrO₂ on one electrode, beyond the usual shift between those films, 30% of the barriers differed by over 0.25 eV (14% of their mean), and the worst by 2.5 eV, which can reverse the change on switching. So such a difference may come from the face that was found, and not from the film or electrode.", "doubts": ["Some of these results are doubtful; see the notes after them."], "the_film's_bulk": {"lattice": "stress-free", "atoms_in_its_cell": 4, "that_cell's_r²SCAN+rVV10_edges_A": [3.101, 3.101, 4.968], "angles_deg": [90.0, 90.0, 120.0], "gaps_eV": {"r²SCAN+rVV10": 4.93, "PBEsol": 4.22, "LDA": 4.32, "RPBE": 4.34, "TASK": 6.01, "HSE06": 5.67}, "the_polar_phase's_r²SCAN+rVV10_polarisation_across_the_film_uC_per_cm2": 135.2, "its_PBEsol_optical_permittivity": 4.7}, "the_electrodes": {"crystal": "rutile RuO₂", "face": "O-ended RuO₂(101)", "r²SCAN+rVV10_bulk_a_b_c_A": [4.474, 4.474, 3.113], "principal_strains_to_fit_the_film_percent": [4.0, -1.5], "atomic_planes": 12, "atoms_in_its_first_plane": {"O": 4}}, "an_exchange_of_atoms": "The moved N has taken the site of one of the electrode's O, which ended 0.2 Å from the emptied site, at a height of -0.3 Å. So the energy is that of this exchange, which can be several eV under that of a vacancy and an interstitial.", "energy_to_make_it_eV": {"r²SCAN+rVV10": -1.91, "PBEsol": -1.79, "LDA": -1.74, "RPBE": -1.94, "the_methods_agree_in_sign": "yes", "PBEsol_on_a_finer_k-mesh": -1.79}, "without_the_defect": {"outcome": "It stays polar, with 97% of the bulk's polarisation across its middle.", "r²SCAN+rVV10_barriers_at_the_bottom_and_top_eV": {"for_electrons": [4.13, 2.74], "for_holes": [0.76, 2.15]}, "r²SCAN+rVV10_upward_field_MV_per_cm": -8.0}, "r²SCAN+rVV10_surroundings": {"the_emptied_site": {"height_above_the_bottom_cation_plane_A": -0.54, "its_nearest_atoms_before_A": "Al 1.81; Al 1.87; Al 1.97; Ru 2.20; O 2.38; O 2.50; N 2.96; Al 2.97", "and_after_A": "O 0.20; Al 1.83; Al 1.87; Al 2.01; O 2.27; Ru 2.35; O 2.41; O 2.95"}, "the_moved_or_added_atom": {"height_above_the_bottom_cation_plane_A": -3.55, "its_nearest_atoms_A": "Ru 1.82; Ru 1.91; Ru 1.92; O 2.42; N 2.64; O 2.72; O 2.76; O 2.76", "Bader_charge_e": -0.7, "depth_past_the_electrode's_first_plane_of_metal_A": 0.76}, "electrons_that_the_electrode's_own_atoms_gain_at_the_bottom_and_top_by_Bader": [1.19, 0.03], "cation_planes_from_the_bottom": {"height_A": [0.0, 2.5, 4.98, 7.45, 9.93, 12.4, 14.88, 17.37], "cations'_offset_above_their_layer's_anions_A": [1.26, 0.57, 0.57, 0.57, 0.57, 0.57, 0.57, 0.57], "that_offset_in_the_bulk_A": [0.59, 0.59, 0.59, 0.59, 0.59, 0.59, 0.59, 0.59], "states_at_the_Fermi_level_per_eV_and_cation": [0.0055, 0.00041, 4.9e-05, 9.4e-06, 3.5e-05, 0.00025, 0.0017, 0.014], "cations'_mean_Bader_charge_e": [2.43, 2.4, 2.4, 2.4, 2.4, 2.4, 2.4, 2.37], "that_offset_without_the_defect_A": [1.13, 0.56, 0.56, 0.56, 0.56, 0.56, 0.57, 0.57], "the_defect's_shift_of_the_bands_against_the_Fermi_level_eV": [-0.47, -0.28, -0.24, -0.19, -0.15, -0.1, -0.05, -0.01]}}, "r²SCAN+rVV10_structure": {"formula": "Al48N48O32Ru16", "cell_A": [[0.0, 5.371, 0.0], [-9.302, 0.0, 0.0], [-0.154, -0.673, 30.111]], "only_these_atoms_are_printed": "those within 4.5 Å of the defect", "the_emptied_site_x_y_z_A": [-7.58, 0.92, -0.54], "atoms_x_y_z_A": "O -8.15 4.31 -7.16; O -6.41 2.86 -6.03; O -5.78 0.19 -6.01; Ru -0.30 1.84 -5.34; Ru -7.27 4.48 -5.31; Ru -4.94 1.82 -5.25; Ru -2.64 4.50 -5.24; O -8.11 0.80 -4.67; O -8.80 3.50 -4.63; O -3.38 0.84 -4.58; O -4.14 3.49 -4.47; N -6.57 4.70 -3.55; O -5.92 2.02 -3.54; O -1.00 1.97 -3.51; Ru -7.40 0.93 -2.89; Ru -5.21 3.76 -2.78; Ru -0.25 3.63 -2.70; N -4.34 0.05 -2.33; N -4.24 1.22 -2.18; O -8.05 2.63 -2.18; O -8.87 5.33 -2.14; N -1.76 0.91 -0.66; N -6.09 3.63 -0.61; N -0.23 3.57 -0.52; O -7.59 0.92 -0.35; Al -7.79 2.76 -0.29; Al -0.07 0.05 -0.28; Al -1.67 2.64 0.04; O -4.69 0.89 0.07; Al -6.21 5.31 0.17; Al -4.73 2.69 0.19; N -0.06 0.04 1.77; N -7.79 2.72 1.79; N -6.27 5.35 2.03; N -4.71 2.71 2.05; Al -0.04 3.61 2.38; Al -7.84 0.94 2.43; Al -1.56 0.89 2.51; Al -4.70 0.88 2.53; Al -6.30 3.56 2.55"}, "notes_on_the_results": {"doubts": ["In the capacitor that it's compared with, the bottom electrode's plane 1, counted from the film, rearranged, with atoms 1.2 Å (rms) from its crystal's sites.", "In the capacitor that it's compared with, the bottom face reacted in the search and isn't abrupt, as the electrode took 2 of the film's N in each cell, against 6 of its cations in a plane.", "An atom of O ended 0.2 Å from the emptied site, so the vacancy has changed its form.", "Atoms near the defect ended up to 3.6 Å from their sites, so the energy includes their moving, and it may be spread over several sites."]}, "run_times": ["r²SCAN+rVV10 relaxation of the film's bulk crystal in VASP (4 atoms): 126 s on 32 vCPUs (AMD EPYC).", "r²SCAN+rVV10, PBEsol, LDA, RPBE, TASK band edges of the film's bulk crystal in VASP (4 atoms): 22 s on 32 vCPUs (AMD EPYC).", "HSE06 band edges of the film's bulk crystal in VASP (4 atoms): 49 s on 32 vCPUs (AMD EPYC).", "r²SCAN+rVV10 Berry phases and PBEsol optical permittivity of the film's bulk crystal in VASP (4 atoms): 206 s on 32 vCPUs (Intel Xeon).", "r²SCAN+rVV10 relaxation of an electrode's bulk crystal in VASP (6 atoms): 665 s on 16 vCPUs (AMD EPYC).", "search for an interface's structure with the learned potential PET-MAD, 2 runs (96 atoms): 323 to 462 s each on 32 vCPUs (AMD EPYC, Intel Xeon).", "first relaxation of a capacitor with the learned potential PET-MAD, 8 runs (120 to 144 atoms): 17 to 25 s each on 8 vCPUs (AMD EPYC, Intel Xeon).", "r²SCAN+rVV10 relaxation of a capacitor in VASP, with steps from PET-MAD, 11 runs (120 to 144 atoms): 629 to 2,674 s each on 32 vCPUs (AMD EPYC, Intel Xeon).", "search for a defect's site with the learned potential PET-MAD, 3 runs (144 atoms): 257 to 326 s each on 32 vCPUs (AMD EPYC, Intel Xeon).", "r²SCAN+rVV10 single point of a capacitor in VASP, with Bader charges by critic2, 2 runs (144 atoms): 381 to 565 s each on 32 vCPUs (AMD EPYC).", "PBEsol, LDA, RPBE single points of a capacitor in VASP, 2 runs (144 atoms): 629 to 682 s each on 32 vCPUs (AMD EPYC).", "PBEsol single point of a capacitor in VASP, 2 runs (144 atoms): 570 to 823 s each on 32 vCPUs (AMD EPYC, Intel Xeon).", "r²SCAN+rVV10 single point of a capacitor with spin in VASP, 2 runs (144 atoms): 1,425 to 2,084 s each on 32 vCPUs (AMD EPYC).", "r²SCAN+rVV10 single point of a capacitor with spin in VASP, with no result: 7,401 s on 32 vCPUs (AMD EPYC).", "tighter r²SCAN+rVV10 single point of a capacitor with spin in VASP (144 atoms): 5,768 s on 32 vCPUs (Intel Xeon).", "TASK single point of a capacitor in VASP (144 atoms): 608 s on 32 vCPUs (AMD EPYC).", "r²SCAN+rVV10 band edges and Berry phase of a crystal that repeats the film's middle in VASP (4 atoms): 44 s on 32 vCPUs (AMD EPYC)."]}